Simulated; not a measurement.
{"formula": "Cs2AmNb2O7", "space_group": "Cmcm", "property": "plasma frequency and Fermi velocity", "method": {"name": "r²SCAN", "program": "The DFT code and BoltzTraP2 26.3.1", "known_error": "In our tests on 28 metals, its plasma frequencies missed the measured ones by 13% in the median and were mostly too high, most of all in the magnets Fe and FeSn, at 1.7 and 2.6 times the measured."}, "notes": ["BoltzTraP2 interpolated the bands from 258 irreducible k-points. The sums over the Fermi surface are at 300 K, without spin–orbit coupling. The plasma frequency is Drude's, unscreened. All electrons are taken to have one mean free path λ, which isn't calculated. Correlations that make electrons heavier are left out.", "In reality an actinide's 5f bands are much changed by spin–orbit coupling and by correlation, which are left out, so these figures are only a rough guide wherever those bands reach the Fermi level.", "These are the figures of the magnetic order that is given, and can change much with that order.", "The remaining notes are on the crystal's structure and ground state.", "Nearly all the compounds of Am from which the hull is built are copies of like elements' compounds, so a missing competing phase is likelier than usual.", "A partly filled 5f shell has several states in r²SCAN, and a calculation can end in one that is up to 0.1 eV per atom above the lowest, with another gap and another ranking of the magnetic orders. In our tests against measurement, r²SCAN bound trivalent americium too weakly, by about 0.8 eV for each Am atom, and tetravalent by 0.4. So it can make americium divalent where it really isn't.", "The ground state's moments on americium are the spins alone, without the orbital moments that spin–orbit coupling brings. In trivalent americium, the usual kind, the orbital moment cancels the spin, so americium may really have no moment.", "r²SCAN puts the filled 5f levels of americium too high and the empty ones too low, which can close a gap.", "Without a U, r²SCAN can turn an insulating oxide or halide with moments into a metal.", "r²SCAN can give a metal moments that are too large, or that the real one lacks, and can choose the wrong order."], "caution": "Some of these results are doubtful; see the notes after them.", "structure": {"cell": {"a": 23.989, "b": 5.701, "c": 5.689}, "sites": [["Cs", "8g", 0.1905, 0.23, 0.25], ["Am", "4c", 0, 0.2414, 0.25], ["Nb", "8g", 0.0864, 0.7484, 0.25], ["O", "4c", 0, 0.8055, 0.25], ["O", "8e", 0.085, 0, 0], ["O", "8e", 0.4305, 0, 0], ["O", "8g", 0.1629, 0.7178, 0.25]], "relaxed_in": "r²SCAN", "starting_structure": "a guess, made by putting other elements into another crystal's structure, with its cell estimated from like compounds, by learned potentials and a fit to DFT's volumes"}, "values": {"plasma_frequency_eV": 0.85, "rms_fermi_velocity_1e5_m_per_s": 1.38, "resistivity_times_mean_free_path_1e-16_ohm_m2": 113, "lowest_plasma_frequency_eV": 0.03, "highest_plasma_frequency_eV": 1.05, "resistivity_times_mean_free_path_along_best_axis_1e-16_ohm_m2": 67.7, "resistivity_times_mean_free_path_along_worst_axis_1e-16_ohm_m2": null}, "ground_state": {"method": "r²SCAN", "program": "dft", "energy_above_hull_meV_per_atom": 0, "magnetic_order": "antiferromagnetic"}, "notes_on_the_results": {"notes": ["The plasma frequency is 1.05 eV along c, 1.03 along b and 0.03 along a, with a root mean square of 0.85. On their own k-mesh, these sums have 0.23 states per eV and atom at the Fermi level.", "The resistivity times λ is 67.7 × 10⁻¹⁶ Ω m² along b, 85.4 along c and 57000 along a, with a harmonic mean of 113. A product of over 999 isn't given as a value, since it is only rough, and the k-mesh's noise can make it far too low.", "A plasma frequency under 0.2 eV may be mostly the k-mesh's noise.", "The remaining notes are on the crystal's structure and ground state.", "Spin–orbit coupling takes the ground state's density of states at the Fermi level from 0.25 to 0.50 per eV per atom. So large a change may come from a sharp peak, and is then unreliable."]}, "run_times": {"this_property": ["r²SCAN single point with band energies, 5 runs (24 atoms, 280 k-points, spin-polarised): from 3.7 min (bands at 48 k-points) to 9.8 min (bands at 320 k-points) on 16 vCPUs (Intel Xeon), summing to 33 min.", "BoltzTraP2, band interpolation and Boltzmann transport, 3 runs (24 atoms, 14 bands): from 6 s (48 irreducible k-points) to 6 s (258 irreducible k-points) on 4 vCPUs (AMD EPYC), summing to 18 s.", "Together these used 8.9 vCPU-hours."]}}